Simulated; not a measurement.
{"formula": "ZnAs", "space_group": "Pbca", "property": "point defect", "of": {"defect": "O on As's site"}, "method": {"name": "DD-RSH-CAM supercell at one k-point, with the atoms held where r²SCAN left them after a search in PBEsol, and corrected for its size", "program": "VASP 6.6.1, with our DFT code for the band gap and the permittivities, and pydefect 0.10.1 for the correction", "known_error": "Seventeen donors' levels were 0.19 eV from measured ones on average, but the six deeper than 0.1 eV were 0.4 off and the worst 1.7."}, "notes": ["Charges from +1 to −1 were calculated, in a supercell of 64 atoms whose images lie 11.4 Å apart. There, at one mean-value k-point, away from Γ, VASP relaxed twelve defect structures with PBEsol, and then, with r²SCAN, the best at each charge that the defect held. A relaxation stops, often at its first step in the second functional, once it is predicted to gain under 4 meV more in the first or 8 meV in the second, and that gain is counted. One that runs out of steps may have up to 50 meV left. The size correction (after Kumagai and Oba) uses a static permittivity of 21 to 25 by axis.", "Only the nearest neighbours are listed, so longer bonds may be left out."], "structure": {"cell": {"a": 5.676, "b": 7.24, "c": 7.563}, "sites": [["Zn", "8c", 0.0361, 0.1149, 0.1333], ["As", "8c", 0.1367, 0.5738, 0.8991]], "relaxed_in": "r²SCAN", "starting_structure": "a measured one from the Crystallography Open Database"}, "values": {"host_band_gap_eV": 0.86, "stable_charges": [1, -1], "transition_levels": [{"charges": "+1/-1", "above_valence_band_eV": 0.38, "below_conduction_band_eV": 0.48}]}, "ground_state": {"method": "r²SCAN", "program": "our DFT code", "energy_above_hull_meV_per_atom": 23, "magnetic_order": "none"}, "notes_on_the_results": {"notes": ["VASP then ran DD-RSH-CAM on three of the defect's structures and on the perfect cell, with the atoms held. Those are the states that were stable in r²SCAN or might become so, and the hybrid hasn't tested any other charge. The valence-band top is the perfect cell's highest level, moved by r²SCAN's step from its k-point to the true top, and the gap of 0.9 eV is DD-RSH-CAM's by our DFT code. DD-RSH-CAM's share of exact exchange falls from 100% at short range to 6% at long range, which is the inverse of the crystal's electronic permittivity, and is half way between at 0.4 Å.", "As the Fermi level rises through the gap, the defect's charge goes from +1 to −1. (+1/−1) lies 0.38 eV above the valence-band top and 0.48 eV below the conduction-band bottom. It takes more than one electron at once (negative U), and there the charge 0 lies 0.37 eV higher by a hydrogen-like estimate.", "Counting from the valence-band top, the study from r²SCAN's energies, in HSE06's gap of 0.9 eV, has (+1/−1) at 0.27 eV. That puts (+1/−1) 0.63 eV below HSE06's conduction-band bottom.", "At a charge of +1, it has 1 As at 1.89 Å and 2 Zn at 2.04 to 2.08 Å, where As had 1 As at 2.43 Å and 4 Zn at 2.47 to 2.66 Å (of which 2 Zn are now 3.31 to 3.61 Å away), and lies 0.5 Å off the site. At a charge of −1, it has 3 Zn at 1.90 to 1.98 Å, where As had 1 As at 2.43 Å and 4 Zn at 2.47 to 2.66 Å (of which 2 Zn are now 3.26 to 3.80 Å away and 1 As is now 3.07 Å away), and lies 1.2 Å off the site.", "The remaining notes are on the crystal's structure and ground state.", "At its size, the gap in r²SCAN is typically 20 to 40% too narrow, by our tests, and can be under half the real one."]}, "run_times": {"this_property": ["Our DFT code, r²SCAN DFPT permittivity and Born charges with their ground state (16 atoms, 72 k-points, 336-point k-mesh for the density and further k-points of its own for the field's response): 2.2 min on 16 vCPUs (Intel Xeon).", "Our DFT code, RPA@r²SCAN dielectric matrix at one q-point with its ground state (16 atoms, 2 k-points, 1,297 empty bands, 150 eV screening cutoff): 53 s on 16 vCPUs (AMD EPYC).", "Our DFT code, DD-RSH-CAM single point (16 atoms, 54 k-points): 2.0 min on 16 vCPUs (AMD EPYC).", "Our DFT code, DD-RSH-CAM's screened stand-in single point with band energies (16 atoms, 54 k-points, bands at 7 k-points): 6.1 min on 16 vCPUs (AMD EPYC).", "Our DFT code, r²SCAN single point (16 atoms, 36 k-points): 6 s on 4 vCPUs (Intel Xeon 6975P-C).", "Our DFT code, HSE06 single point with band energies (16 atoms, 54 k-points, bands at 7 k-points): 4.7 min on 16 vCPUs (AMD EPYC).", "Our DFT code, r²SCAN single point with band energies (16 atoms, 64 k-points, bands at 4 k-points): 10 s on 4 vCPUs (Intel Xeon 6975P-C).", "Our DFT code, r²SCAN DFPT Γ-point phonons, permittivity and Born charges with their ground state (16 atoms, 72 k-points, 336-point k-mesh for the density and further k-points of its own for the field's response): 9 s on one H100 GPU.", "pydefect, finite-size charge corrections, 13 runs: 2 to 3 s each on 4 vCPUs (AMD EPYC), summing to 33 s.", "Its runs, timed or not, include those on the perfect crystal, and the semilocal search for the defect's structures."]}}